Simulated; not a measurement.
{"material": "amorphous Si₉₁B₉ oxide", "family": "silicate glasses and oxynitrides", "design": {"base": "Si", "second": "B", "second_percent": 9, "third": null, "third_percent": 0, "fourth": null, "fourth_percent": 0, "nitrogen": 0}, "nominal_atomic_percent": {"B": 3.05, "O": 66.16, "Si": 30.8}, "method": "The learned potential PET-MAD-S 1.6 cooled 6 melts of about 100 atoms (starting temperature 4500 K) at 120 K/ps, with its pressure corrected to DFT's, to 45% of their starting temperature, and then to 300 K in a few ps. r²SCAN+rVV10 then relaxed each glass's atoms and volume at 0 K. Springs kept the hot anions from pairing. So fast a quench leaves more disorder than a real glass has, and the composition may really crystallise or unmix. VASP then calculated the cells in r²SCAN+rVV10 at one k-point, without spin. A cell counts as relaxed if no force is over 0.15 eV/Å. A learned potential proposes how the ions follow a strain or a field, and directions in which it slides are pinned. That can leave one cell's modulus a fifth too high. The moduli are Voigt's averages, an upper bound. Neighbours are counted within 1.32 times the cation's usual distance to its three nearest anions, and their means are over the cations. The mean bond length averages each kind of bond's median. The formation energy is from the elements' crystals and molecules, whose runs had their own cutoff and k-meshes, with no correction. The electrons' responses are plain r²SCAN's. The spectrum is of independent electrons on a finer mesh, with the empty bands raised by HSE06's shift. Tauc's line is fitted where α is 30,000 to 200,000 per cm, and no gap is given where it ends well below the cells' lowest transitions. The index is at 633 nm, from ε∞ in a finite field, with that spectrum's dispersion.", "check_against_measurements": {"summary": "Against measurements on dense films and bulk glasses of oxides and oxynitrides, this method's mean error, and its root-mean-square error in a change, were: density 1% low and 5% (45 cases); Young's modulus 18% low and 21% (29 cases); index 1% high and 3% (34 cases); dielectric constant κ 3% low and 37% (76 cases); Tauc gap 13% low and 23% (31 cases, and 1 with no value). Over amorphous materials of all sorts, they were 1% high and 2% for 50 bond lengths, and 1% high and 13% for 53 coordination numbers. No formation energy or thermal conductivity was compared.", "properties": {"density": {"bar": "met", "least_change_taken_as_resolved": "12%"}, "Young's modulus": {"bar": "missed, with an error in a change of 21% (23% among films), against a bar of 11% and 64% for predicting no change", "least_change_taken_as_resolved": "26%"}, "refractive index": {"bar": "missed, with an error in a change of 4.1% among films, against a bar of 3.5% and 19% for predicting no change", "least_change_taken_as_resolved": "7%"}, "dielectric constant κ": {"bar": "missed, with an error in a change of 37% (45% among films), against a bar of 15% and 90% for predicting no change", "least_change_taken_as_resolved": "57%"}, "Tauc gap": {"bar": "missed, with an error in a change of 23%, against a bar of 9% and 39% for predicting no change", "least_change_taken_as_resolved": "26%"}, "mean bond length": {"bar": "missed, with an error in a change of 2.7% among films, against a bar of 2% and 22% for predicting no change", "least_change_taken_as_resolved": "4%"}, "mean coordination number": {"bar": "missed, with an error in a change of 13% (15% among films), against a bar of 10% and 69% for predicting no change", "least_change_taken_as_resolved": "17%"}}}, "density_g_per_cm3": {"mean": 2.185, "standard_error": 0.035, "cells": 6}, "youngs_modulus_gpa": {"mean": 64.221, "standard_error": 1.629, "cells": 6}, "refractive_index": {"mean": 1.464, "standard_error": 0.01, "cells": 4}, "static_dielectric_constant": {"mean": 3.747, "standard_error": 0.07, "cells": 4}, "tauc_gap_ev": {"mean": 8.314, "standard_error": 0.085, "cells": 4}, "mean_coordination": {"mean": 3.916, "standard_error": 0.015, "cells": 6}, "mean_bond_length_angstrom": {"mean": 1.602, "standard_error": 0.002, "cells": 6}, "formation_energy_ev_per_atom": {"mean": -2.941, "standard_error": 0.01, "cells": 6}, "reuss_lower_bound_on_youngs_modulus_gpa": 56.597, "neighbours": {"B": {"O": {"number": 3.0, "median_distance_angstrom": 1.372}}, "O": {"B": {"number": 0.137, "median_distance_angstrom": 1.372}, "Si": {"number": 1.866, "median_distance_angstrom": 1.619}}, "Si": {"O": {"number": 4.005, "median_distance_angstrom": 1.619}}}, "spectrum": {"note": "Near and below the gap it includes the defect states that so fast a quench leaves.", "photon_energy_ev": [7.3, 7.8, 8.3, 8.8, 9.3, 9.8, 10.3, 10.8, 11.3], "epsilon_2": [0.003, 0.011, 0.04, 0.111, 0.317, 0.709, 1.084, 1.319, 1.752]}, "notes_on_the_results": {"remarks": ["HSE06's highest filled and lowest empty levels at Γ, which may be a defect's, lie 7.35, 6.13, 7.35, 7.49 eV apart in the cells. It puts the six levels on each side of the gap 1.14 eV further apart, on average, than r²SCAN does.", "Tauc's line is fitted to the cells' mean r²SCAN spectrum of independent electrons, raised by that much, where α is 30,000 to 200,000 cm⁻¹. α first reaches 10,000 cm⁻¹ at 8.30 eV and 100,000 cm⁻¹ at 9.40 eV.", "The cells' own indices are 1.489, 1.460, 1.464, 1.444, and those cells' mean density is 2.205 g/cm³."]}, "run_times": ["melt and quench on the learned potential PET-MAD-S 1.6 (with VASP's single points, to correct its pressure), 6 runs (98 to 103 atoms): 5,061 to 5,842 s each on 4 vCPUs (AMD EPYC).", "r²SCAN+rVV10 relaxation in VASP, 6 runs (98 to 103 atoms): 313 to 524 s each on 16 vCPUs (AMD EPYC).", "r²SCAN response to a field in VASP, 4 runs (98 to 103 atoms): 1,167 to 2,490 s each on 16 vCPUs (AMD EPYC).", "r²SCAN response to a field in VASP (again, by damped steps, as the Born charges had missed their sum rule), 3 runs (98 to 103 atoms): 1,709 to 2,209 s each on 16 vCPUs (AMD EPYC).", "r²SCAN+rVV10 force constants in VASP, 4 runs (98 to 103 atoms): 345 to 675 s each on 16 vCPUs (AMD EPYC, Intel Xeon).", "r²SCAN+rVV10 elastic constants in VASP, 6 runs (98 to 103 atoms): 654 to 1,177 s each on 16 vCPUs (AMD EPYC).", "HSE06 levels in VASP, 4 runs (98 to 103 atoms): 109 to 163 s each on 16 vCPUs (AMD EPYC, Intel Xeon).", "r²SCAN optical spectrum in VASP, 4 runs (98 to 103 atoms): 344 to 660 s each on 16 vCPUs (AMD EPYC, Intel Xeon)."]}